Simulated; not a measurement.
{"material": "amorphous Si₄₁Na₃₂Al₂₇ oxide", "nominal_atomic_percent": {"Al": 11.32, "Na": 13.42, "O": 58.07, "Si": 17.19}, "how_its_cells_were_made": "The learned potential PET-MAD-S 1.6 cooled 6 melts of about 99 atoms (starting temperature 4100 to 4400 K) at 90 to 96 K/ps, with its pressure corrected to DFT's, to 45% of their starting temperature, and then to 300 K in a few ps. VASP, in r²SCAN+rVV10 without spin, then relaxed each glass's atoms and volume at 0 K. Springs kept the hot anions from pairing. So fast a quench leaves more disorder than a real glass has, and the composition may really crystallise or unmix.", "cell": "Number 6 of 6. One cell's values scatter about the glass's.", "atoms_in_the_cell": {"Al": 11, "Na": 13, "O": 57, "Si": 17}, "structure": {"method": "A learned potential's quench, last relaxed in r²SCAN+rVV10 by our DFT code.", "cubic_cell_side_angstrom": 11.252, "positions_angstrom": {"Al": [[10.91, 10.76, 6.01], [0.06, 7.4, 10.86], [7.08, 0.73, 1.1], [4.42, 8.01, 9.1], [5.53, 10.8, 7.75], [1.03, 10.13, 0.44], [2.36, 1.24, 10.67], [3.63, 5.76, 2.63], [4.14, 4.89, 5.32], [9.51, 2.4, 1.76], [6.34, 1.54, 3.88]], "Na": [[8.0, 5.55, 0.57], [9.78, 11.09, 10.78], [0.17, 4.13, 3.42], [1.11, 9.66, 8.61], [6.53, 2.64, 7.12], [10.04, 9.56, 2.7], [6.91, 6.84, 4.06], [4.39, 4.81, 10.04], [4.1, 0.67, 1.97], [2.9, 1.69, 7.31], [5.52, 3.76, 1.44], [3.05, 8.2, 5.99], [5.39, 9.88, 11.06]], "O": [[6.95, 0.15, 6.85], [11.19, 2.31, 2.22], [8.31, 9.33, 5.97], [9.28, 5.28, 7.45], [1.19, 3.65, 7.41], [9.46, 0.44, 5.93], [2.21, 1.6, 1.13], [10.66, 9.42, 7.1], [1.74, 6.92, 0.41], [5.36, 9.42, 8.8], [1.82, 5.55, 2.68], [3.8, 7.43, 2.18], [2.13, 5.29, 9.22], [10.3, 6.06, 0.03], [8.79, 0.92, 1.22], [8.5, 5.1, 4.87], [5.5, 9.5, 4.16], [1.22, 11.19, 10.31], [6.58, 0.59, 10.68], [4.9, 6.42, 8.58], [2.14, 2.59, 9.56], [7.43, 11.22, 4.23], [4.39, 10.41, 6.46], [7.73, 5.78, 9.66], [6.42, 10.47, 1.84], [10.99, 8.99, 0.12], [2.44, 4.45, 5.32], [11.03, 4.02, 9.55], [1.43, 6.29, 6.92], [6.87, 2.99, 4.68], [1.77, 1.02, 3.62], [9.83, 7.21, 5.76], [2.53, 9.42, 0.93], [2.78, 7.96, 8.38], [4.82, 0.81, 4.38], [4.59, 4.86, 3.68], [5.14, 1.13, 8.45], [8.8, 7.77, 8.13], [1.32, 0.22, 6.18], [7.17, 4.93, 2.64], [9.02, 3.12, 3.25], [5.02, 4.35, 6.79], [0.36, 11.04, 1.74], [4.57, 6.57, 5.89], [9.49, 3.6, 0.46], [5.37, 2.97, 10.48], [4.0, 0.64, 10.72], [6.23, 1.8, 2.18], [6.98, 6.26, 7.05], [0.86, 4.31, 0.51], [0.44, 7.35, 9.18], [0.23, 10.16, 4.43], [3.5, 5.01, 0.94], [2.96, 10.11, 4.41], [4.17, 7.87, 10.84], [11.05, 4.85, 5.5], [7.93, 8.72, 3.18]], "Si": [[4.48, 10.56, 4.87], [8.16, 6.24, 8.24], [1.72, 6.73, 8.47], [1.04, 1.2, 2.15], [5.3, 1.45, 10.08], [10.63, 4.49, 11.06], [1.23, 4.81, 6.27], [6.86, 9.84, 3.26], [9.63, 5.59, 5.9], [5.41, 5.93, 7.15], [9.42, 8.41, 6.78], [7.82, 4.03, 3.78], [3.14, 7.95, 0.81], [1.61, 11.01, 4.61], [8.06, 10.93, 5.81], [1.92, 5.35, 1.08], [1.3, 3.85, 9.02]]}}, "density": {"method": "The volume that VASP's r²SCAN+rVV10 gave after the learned potential's quench.", "known_error": "It was 4% from the measured density (root mean square) in 45 oxide glasses and dense films.", "g_per_cm3": 2.31}, "thermal_conductivity": {"method": "Calculated by the harmonic theory of Allen and Feldman, in r²SCAN+rVV10 without spin, by our plane-wave PAW DFT code. That relaxed the cell's atoms again at its volume, to 0.003 eV/Å, and found its force constants by perturbation theory, at 500 eV and Γ. They were interpolated to 4×4×4 wavevectors, with the long-ranged forces of the Born charges. A mode's diffusivity sums its couplings to the others by the heat flux, and we gave that sum's delta function a Gaussian's standard deviation of 1.3 meV, which is four spacings of the lower half of the modes. The modes have Bose–Einstein statistics, and the structure is frozen at every temperature. Anharmonicity, the long free paths of sound waves, any electrons' heat and a film's interfaces are left out.", "known_error": "It usually reads low, and it failed its check on films. For about 55 bulk oxide glasses at room temperature, it gave a median 0.8 of the measured value, and 0.65 to 1.1 for eight in ten. About a quarter of those were measured as diffusivities, which we multiplied by our own heat capacities. For 19 oxide and nitride films the median was 0.8 too, but that range was 0.5 to 1.6, and it predicted the changes between one laboratory's films no better than assuming none. In–Zn and In–Ga–Zn oxides read 0.45 to 0.75, and no oxide of Hf or Zr could be checked. Other temperatures are nearly unchecked, and the cold values can be much lower still, as Si₃N₄'s was at 100 K.", "at_300_k_w_per_m_k": 0.764, "along_x_y_and_z_at_300_k_w_per_m_k": [0.824, 0.729, 0.738], "by_temperature_w_per_m_k": {"100 K": 0.419, "150 K": 0.558, "200 K": 0.651, "250 K": 0.716, "300 K": 0.764, "400 K": 0.828, "500 K": 0.868, "600 K": 0.893}}, "dielectric_response": {"method": "Perturbation theory in r²SCAN+rVV10 by our DFT code, on a shifted 2×2×2 mesh, with the ions' part from the harmonic modes at Γ. One soft mode can dominate that part in a cell.", "known_error": "These weren't themselves checked against measurements. In 356 oxide cells both constants were a median 2% above those of a method in VASP, whose static constant erred by about 25% against measured oxides. That one was 1.6 to 1.8 times too high for five of nine films with much La or Zr, and only 0.4 to 0.6 of the four highest measured constants, those of Nb₂O₅, SrTa₂O₆, LaLuO₃ and a bismuth borate.", "electronic_dielectric_constant": 2.2, "static_dielectric_constant": 7.24, "mean_born_charges_e": {"Al": 2.43, "Na": 1.08, "O": -1.58, "Si": 2.89}}, "run_times": ["r²SCAN+rVV10 relaxation, perturbation theory with a field and Allen–Feldman sums in our DFT code (98 atoms): 596 s on 16 vCPUs (Intel Xeon)."]}